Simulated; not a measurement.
{"formula": "Hg2CdSe2S", "space_group": "Cmc2_1", "property": "band gap under pressure", "method": {"name": "r²SCAN+rVV10, from cells of slightly less and more volume with the shape and atoms relaxed, at 0 K", "program": "dft", "known_error": "In our tests of r²SCAN on nine mostly stiff crystals without moments, the gap's dE/d ln V was on average 1.0 eV from the measured one and its dE/dP 7 meV per GPa, though a soft crystal's error per GPa can be many times that."}, "caution": "Some of these results are doubtful; see the notes after them.", "values": {"gap_slope_with_pressure_meV_per_GPa": 27.4, "gap_slope_with_log_volume_eV": -1.53, "least_direct_gap_slope_with_log_volume_eV": -1.53, "hydrostatic_bulk_modulus_GPa": 56.0}, "structure": {"cell": {"a": 12.823, "b": 7.397, "c": 6.99}, "sites": [["Hg", "8b", 0.1622, 0.1732, 0], ["Cd", "4a", 0, 0.3433, 0.4815], ["Se", "8b", 0.1637, 0.1685, 0.618], ["S", "4a", 0, 0.3398, 0.1191]], "relaxed_in": "r²SCAN+rVV10", "starting_structure": "a calculated one from the Alexandria database"}, "ground_state": {"method": "r²SCAN+rVV10", "program": "dft", "energy_above_hull_meV_per_atom": 39, "band_gap_eV": 0.09, "band_gap_with_spin_orbit_eV": 0.0, "magnetic_order": "none"}, "notes_on_the_results": {"notes": ["With 1% less and more volume (steps of 0.01 in ln V), and the shape and atoms relaxed, the pressure changes by +0.57 and −0.55 GPa, which is a bulk modulus of 56.0 GPa. Each 1% of volume changes a by 0.35%, b by 0.34% and c by 0.31%.", "The r²SCAN+rVV10 gap changes by +15 meV when squeezed and by −16 meV when stretched, so dE/d ln V is −1.53 eV and dE/dP is 27.4 meV per GPa.", "The gap stays direct, so the least direct gap has nearly the same slope.", "Spin–orbit coupling closes the gap in r²SCAN+rVV10, so these values, which leave it out, may be far off.", "The remaining notes are on the crystal's structure and ground state.", "In r²SCAN+rVV10, a gap as narrow as this crystal's is often half the real one, or less."]}, "run_times": {"this_property": ["r²SCAN+rVV10 relaxation in a fixed cell, 8 runs (12 atoms, 256 k-points): from 26 s (1 step) to 73 s (5 steps) on 16 vCPUs (AMD EPYC), summing to 5.7 min.", "r²SCAN+rVV10 single point with band energies, 3 runs (12 atoms): from 16 s (72 k-points, bands at 84 k-points) to 36 s (144 k-points, bands at 136 k-points) on 16 vCPUs (AMD EPYC), summing to 87 s.", "Together these used 1.9 vCPU-hours."]}}